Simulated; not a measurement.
{"formula": "BaO2", "space_group": "I4/mmm", "property": "lattice thermal conductivity", "of": {"temperature_K": 300}, "method": {"name": "the phonons' Boltzmann equation with three-phonon, four-phonon and isotope scattering, and wave-like tunnelling between branches, on forces from r²SCAN", "program": "The DFT code, phono3py 4.13 and FourPhonon 1.3, with our own scripts for the force constants", "known_error": "In our tests near 300 K, some in PBEsol, crystals that were too anharmonic for this method or had imaginary modes came out at 0.3 to 4 times the measured value."}, "notes": ["Wavevectors q are in the reciprocal axes of the conventional cell.", "The remaining notes are on the crystal's structure and ground state.", "The gap in r²SCAN is typically 20 to 30% too narrow, by our tests."], "caution": "Some of these results are doubtful; see the notes after them.", "values": {"conductivity_W_per_m_K": null}, "structure": {"cell": {"a": 3.81, "c": 6.858}, "sites": [["Ba", "2a", 0, 0, 0], ["O", "4e", 0, 0, 0.3921]], "relaxed_in": "r²SCAN", "starting_structure": "a measured one from the Crystallography Open Database"}, "ground_state": {"method": "r²SCAN", "program": "dft", "energy_above_hull_meV_per_atom": 0, "magnetic_order": "none"}, "notes_on_the_results": {"notes": ["The conductivity isn't settled, since the calculation gives its phonons a mean width of 14.9% of their frequencies, which is too wide for the method, whose limit is 8%. That width may be the method's error, since the crystal has stiff bonds, with phonons up to 910 cm⁻¹, and where such bonds swing, as in a molecular ion, this method can overstate four-phonon scattering. Without four-phonon scattering, whose calculated rates are unsure once they are so high, the mean width would be 2.6%. The fitted force constants give no imaginary phonon.", "The solution itself came to 4.95 W/(m K), as a mean over directions. That and the figures below may be far off, and count as no values. In our tests, crystals that were too anharmonic mostly came out at 0.4 to 0.9 times their measured conductivities, but CuI at 4 times. The force constants were fitted to the forces in 88 randomly displaced supercells, with Born charges found by perturbation theory with r²SCAN.", "By direction, the solution came to 5.14 W/(m K) in the plane of a and b, and 4.57 along c.", "The heat capacity is 2.15 MJ/(m³ K). In displacements as large as classical thermal motion's, the cubic forces are 25% of the harmonic ones. The strongest bonds set that figure, which says little of a loosely held atom. Over all the modes, most of which carry little heat, the phonons' widths are on average 14.9% of their frequencies, and would be 2.6% without four-phonon scattering. Four-phonon collisions make 14% of the scattering of those that carry the heat.", "Half of the heat is carried by phonons below 55 cm⁻¹, and nine tenths below 123, in a spectrum that reaches 910 and whose widest gap runs from 354 to 905. Half is carried by free paths of over 29 nm, in modes that hold 1.3% of the heat capacity. Half is carried by phonons that are faster than 2.3 km/s, and half by those that live longer than 11 ps. These medians follow whichever modes still carry the heat, so more scattering can raise them.", "By frequency, in steps of 20 cm⁻¹ from zero, the shares of the heat are 12, 25, 18, 17, 13, 4, 4 and 2%, with 5% above 160. By branch, counted from the lowest at each wavevector, the first 6 carry 36, 28, 32, 0, 0 and 0%, and the other 3 together 4%.", "These are the 8 modes with the largest shares of the heat on this mesh of 5,202 wavevectors, each with its number of equivalent wavevectors, its frequency, speed and lifetime, and their joint share: branch 3 at q = (1/17, 0, 1/9), ×8, 34 cm⁻¹, 4.5 km/s, 59 ps, 5.0%; branch 1 at q = (1/17, 0, 0), ×4, 12 cm⁻¹, 2.4 km/s, 270 ps, 3.7%; branch 1 at q = (1/17, 1/17, 1/9), ×8, 21 cm⁻¹, 2.3 km/s, 140 ps, 2.9%; branch 3 at q = (1/17, 0, 0), ×4, 25 cm⁻¹, 4.9 km/s, 46 ps, 2.6%; branch 1 at q = (1/17, 1/17, 0), ×4, 17 cm⁻¹, 2.3 km/s, 210 ps, 2.3%; branch 1 at q = (0, 0, 1/9), ×2, 12 cm⁻¹, 2.2 km/s, 310 ps, 2.0%; branch 2 at q = (0, 0, 1/9), ×2, 12 cm⁻¹, 2.2 km/s, 310 ps, 2.0%; branch 3 at q = (2/17, 0, 1/9), ×8, 54 cm⁻¹, 4.6 km/s, 21 ps, 1.4%. The modes nearest Γ also stand for the longer waves that the mesh misses, so their shares, and those of the lowest frequencies, depend on the mesh.", "It would be the same with one isotope of each element, and the same by relaxation times. Tunnelling between modes gives 3% of it, or 0.17 W/(m K), which is left out of the shares of the heat above. Tunnelling isn't calculated again for any figure in grains, with one isotope or without four-phonon scattering. Our own correction for the longest sound waves, which phono3py's mesh samples poorly, gives 10% of the conductivity. In grains of 100 nm, whose walls scatter every phonon, it is 3.30 W/(m K), or 67% as much. No value is given without four-phonon scattering, since it came out over three times as high or unphysical, as can happen where a mode has almost no three-phonon decay on the mesh.", "At 300 K its phonons are strongly damped. Heat then also shifts their frequencies, which is left out, and can change the value by a third or more. The widths and the four-phonon share may be too high, and the conductivity too low, since the crystal has stiff bonds, with phonons up to 910 cm⁻¹, and where such bonds swing, as in a molecular ion, this method can overstate four-phonon scattering.", "A separate calculation of its harmonic spectrum, by frozen waves, found no imaginary mode at its own wavevectors.", "The remaining notes are on the crystal's structure and ground state.", "Learned potentials relaxed some other structures of this formula and put them higher, and DFT didn't calculate them, so one may still be lower."]}, "run_times": {"this_property": ["Drawing of randomly displaced supercells: 1 s on 4 vCPUs (Intel Xeon).", "r²SCAN single point, 92 runs: from 4 s (18 atoms, 12 k-points) to 15 s (30 atoms, 15 k-points) on 4 vCPUs (AMD EPYC), summing to 12 min.", "r²SCAN DFPT permittivity and Born charges with their ground state (3 atoms, 7×7×7 k-mesh): 16 s on 4 vCPUs (AMD EPYC).", "phono3py and FourPhonon, phonon Boltzmann transport with three-phonon scattering and randomly sampled four-phonon processes, after a fit of force constants to given forces (3 atoms, 5,202 three-phonon q-points): 5.0 min on 16 vCPUs (AMD EPYC).", "Together these used 2.1 vCPU-hours."]}}